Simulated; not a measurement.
{"formula": "BaIrCu2", "space_group": "R-3m", "property": "plasma frequency and Fermi velocity", "method": {"name": "r²SCAN", "program": "The DFT code and BoltzTraP2 26.3.1", "known_error": "In our tests on 28 metals, its plasma frequencies missed the measured ones by 13% in the median and were mostly too high, most of all in the magnets Fe and FeSn, at 1.7 and 2.6 times the measured."}, "notes": ["BoltzTraP2 interpolated the bands from 264 irreducible k-points. The sums over the Fermi surface are at 300 K, without spin–orbit coupling. The plasma frequency is Drude's, unscreened. All electrons are taken to have one mean free path λ, which isn't calculated. Correlations that make electrons heavier are left out."], "structure": {"cell": {"a": 4.297, "c": 16.187}, "sites": [["Ba", "3a", 0, 0, 0], ["Ir", "3b", 0, 0, 0.5], ["Cu", "6c", 0, 0, 0.1854]], "relaxed_in": "r²SCAN", "starting_structure": "a calculated one from the Alexandria database"}, "values": {"plasma_frequency_eV": 3.75, "rms_fermi_velocity_1e5_m_per_s": 4.91, "resistivity_times_mean_free_path_1e-16_ohm_m2": 18.2, "lowest_plasma_frequency_eV": 2.36, "highest_plasma_frequency_eV": 4.28, "resistivity_times_mean_free_path_along_best_axis_1e-16_ohm_m2": 13.6, "resistivity_times_mean_free_path_along_worst_axis_1e-16_ohm_m2": 57.3}, "ground_state": {"method": "r²SCAN", "program": "dft", "energy_above_hull_meV_per_atom": 75, "magnetic_order": "none"}, "notes_on_the_results": {"notes": ["The plasma frequency is 4.28 eV in the ab plane and 2.36 along c, with a root mean square of 3.75. On their own k-mesh, these sums have 0.48 states per eV and atom at the Fermi level.", "The resistivity times λ is 13.6 × 10⁻¹⁶ Ω m² in the ab plane and 57.3 along c, with a harmonic mean of 18.2."]}, "run_times": {"this_property": ["r²SCAN single point with band energies, 3 runs (4 atoms, 675 k-points): from 14 s (bands at 111 k-points) to 18 s (bands at 264 k-points) on 4 vCPUs (AMD EPYC), summing to 49 s.", "BoltzTraP2, band interpolation and Boltzmann transport, 2 runs (4 atoms, 3 bands): 7 s (111 irreducible k-points) and 7 s (264 irreducible k-points) on 4 vCPUs (AMD EPYC).", "Together these used 4.2 vCPU-minutes."]}}